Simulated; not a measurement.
{"formula": "Fe", "space_group": "Im-3m", "property": "the elastic constants, and the bulk, shear and Young's moduli", "method": {"name": "small strains, starting from the crystal as relaxed in optB86b-vdW", "program": "VASP 6.6.1", "run_in": "optB86b-vdW", "as_run": ["VASP strained the relaxed crystal, in optB86b-vdW."], "in_general": "The cell is strained slightly along each independent direction, its atoms are relaxed, and the elastic constants are read from the stresses, in the ground state's own method and magnetic order. The moduli are Hill's means for a dense polycrystal at 0 K. They say how a perfect crystal gives at first, and nothing of when it yields or breaks. Our DFT code, VASP or ABINIT gives the forces and stresses, and our own scripts fit the constants to them. Outside our DFT code they also relax the atoms, and they correct VASP's stress for its cutoff."}, "notes": ["VASP strained the relaxed crystal, in optB86b-vdW."], "caution": "Some of these results are doubtful; see the notes after them.", "values": {"bulk_modulus_in_GPa": null, "shear_modulus_in_GPa": null, "Young's_modulus_in_GPa": null}, "structure": {"cell": {"a": 2.807}, "sites": [["Fe", "2a", 0, 0, 0]], "relaxed_in": "optB86b-vdW", "starting_structure": "a measured one from the Crystallography Open Database"}, "notes_on_the_results": {"notes": ["Stiffness: no reliable result. A strained cell lies 0.9 meV per atom lower than it would if its stress were linear in the strain, so the stresses give no reliable elastic constants. That can happen where a strain lets an open shell's orbitals or spins settle into another state, or where the crystal is near an instability.", "A linear fit to the stresses all the same gives, in GPa, C₁₁ = 306, C₁₂ = 165, C₄₄ = 115 (atoms relaxed under strains of about 2%). Hill's mean of those gives a bulk modulus of 212 GPa and a shear modulus of 94.2 GPa. These numbers may be far off, and don't count as results."]}, "run_times": {"this_calculation": ["The learned potential PET-OMat, finite-difference Hessian to precondition DFT's relaxation, 3 runs (1 atom): 1 s each on 4 vCPUs (AMD EPYC), summing to 3 s.", "VASP, optB86b-vdW relaxation in a fixed cell for the elastic constants, 3 runs (1 atom, 33×33×33 k-mesh, spin-polarised, 1 step): 64 s to 4.7 min each on 16 vCPUs, summing to 9.6 min.", "Together these used 2.6 vCPU-hours."]}}